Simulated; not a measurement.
{"formula": "Cu2ZrTeSe2", "space_group": "C2/m", "property": "band gap", "method": {"name": "HSE06, without phonons or spin–orbit coupling, but for the values that name the coupling", "program": "dft", "known_error": "In our tests on nine compounds of Cu with an early transition metal, HSE06 was usually too wide, by 0.3 eV on average, and in two such oxides of Ag it was within 0.25."}, "notes": ["The change that spin–orbit coupling makes to the gap is from HSE06 made self-consistent with it.", "Coordinates of k are in the reciprocal axes of the conventional cell."], "structure": {"cell": {"a": 19.488, "b": 3.943, "c": 6.998, "beta": 96.8}, "sites": [["Cu", "4i", 0.0449, 0, 0.157], ["Cu", "4i", 0.2867, 0, 0.5646], ["Zr", "4i", 0.3506, 0, 0.9504], ["Te", "4i", 0.4189, 0, 0.6216], ["Se", "4i", 0.0852, 0, 0.846], ["Se", "4i", 0.2468, 0, 0.2198]], "relaxed_in": "r²SCAN", "starting_structure": "a calculated one from the Open Quantum Materials Database"}, "values": {"band_gap_eV": 0.68, "gap_type": "indirect", "valence_top_at": "zone-boundary point k = (1, 0, 0)", "conduction_bottom_at": "zone-boundary point k = (0, 0, 0.5)", "least_direct_gap_eV": 0.82, "least_direct_gap_at": "zone-boundary point k = (1, 0, 0)", "band_gap_with_spin_orbit_eV": 0.66, "least_direct_gap_with_spin_orbit_eV": 0.8}, "ground_state": {"method": "r²SCAN", "program": "dft", "energy_above_hull_meV_per_atom": 40, "band_gap_eV": 0.24, "band_gap_with_spin_orbit_eV": 0.23, "magnetic_order": "none"}, "notes_on_the_results": {"notes": ["The coupling changes the ground state's gap by at most a third, and on average narrows its direct gaps by under a third of the least one, so the bands are taken not to be inverted by it."]}, "run_times": {"this_property": ["HSE06 single point with band energies, 6 runs (12 atoms): from 23 s (25 k-points, bands at 6 k-points) to 46 s (64 k-points, bands at 4 k-points) on 16 vCPUs (AMD EPYC), summing to 3.0 min.", "HSE06 single point, 3 runs (12 atoms): from 16 s (25 k-points) to 22 s (64 k-points) on 16 vCPUs (AMD EPYC), summing to 59 s.", "HSE06+SOC single point with band energies, 2 runs (12 atoms, 36 k-points): 96 s (bands at 1 k-point) and 2.0 min (bands at 5 k-points) on 32 vCPUs (AMD EPYC).", "Together these used 3.0 vCPU-hours."]}}